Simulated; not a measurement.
{"formula": "La2MnInS5", "space_group": "Cmc2_1", "property": "magnetic ground state among collinear orders", "method": {"name": "r²SCAN", "program": "dft", "known_error": "On metals of V to Ni other than oxides and halides in our tests, it told rightly whether a magnet has a net moment or is an antiferromagnet in 82 of 96, made strong magnets' net moments 14% too large on average, and gave moments to 13 of 22 that have no magnetic order. Its competing phases and elements may have used any of our builds. Put on one zero, their energies agreed within 0.13 meV per atom in nine of ten, but about one magnetic run in fifty ended in another state."}, "notes": ["The moments are spins alone, and a site's is that within a sphere whose radius is about 0.4 of its atom's shortest bond.", "Plain r²SCAN's moments in the antiferromagnetic metals that we tested were about right where the measured ones are large, but 1 to 2 μB too high where those are about 2 μB or less. Plain r²SCAN also gives moments, small or large, to many metals that have no magnetic order.", "Without a U, r²SCAN can turn an insulating sulfide or selenide with moments into a metal, as r²SCAN did GaV₄S₈ in our tests, though most such metals had no gap in HSE06 either."], "caution": "Some of these results are doubtful; see the notes after them.", "values": {"magnetic_order": "antiferromagnetic", "kind_of_order_is_decided_in_this_method": true, "net_moment_μB_per_formula_unit": 0.0, "site_moments_μB": {"Mn": [3.99, -3.99], "In": [0.1, -0.1]}, "list_of_orders": [{"order": "the ground state's order (spins opposed in all of the Mn–Mn pairs at 4.09 Å, none at 5.97 Å and half at 8.69 Å)", "energy_meV_per_magnetic_atom": -48}, {"order": "spins opposed in all of the Mn–Mn pairs at 4.09 Å, all at 5.97 Å and half at 8.69 Å", "energy_meV_per_magnetic_atom": -48}, {"order": "spins opposed in all of the Mn–Mn pairs at 4.09 Å, half at 5.97 Å and half at 8.69 Å", "energy_meV_per_magnetic_atom": -45}, {"order": "spins opposed in none of the Mn–Mn pairs at 4.09 Å, all at 5.97 Å and none at 8.69 Å", "energy_meV_per_magnetic_atom": -34}, {"order": "parallel spins", "energy_meV_per_magnetic_atom": 0}]}, "structure": {"cell": {"a": 4.077, "b": 16.923, "c": 11.95}, "sites": [["La", "4a", 0, 0.1196, 0], ["La", "4a", 0, 0.1295, 0.4011], ["Mn", "4a", 0, 0.4973, 0.2131], ["In", "4a", 0, 0.196, 0.6955], ["S", "4a", 0, 0.0391, 0.6307], ["S", "4a", 0, 0.291, 0.0359], ["S", "4a", 0, 0.3018, 0.3547], ["S", "4a", 0, 0.3587, 0.6925], ["S", "4a", 0, 0.5002, 0.9106]], "relaxed_in": "r²SCAN", "starting_structure": "a calculated one from the Alexandria database"}, "ground_state": {"method": "r²SCAN", "program": "dft", "energy_above_hull_meV_per_atom": 101}, "notes_on_the_results": {"notes": ["By their coarse meshes of k-points, the list's energies can be several meV off.", "Spins are opposed in all of the Mn–Mn pairs at 4.08 Å. The spins form alternating (110) layers, 4.0 Å apart.", "This is the lowest state found from nine collinear starts. The list's distances and energies, per Mn, are from rougher runs with fewer k-points, on the structure relaxed from parallel spins. With the two compared states relaxed and with the full k-points, this state lies 54 meV per Mn below parallel spins. The list leaves out further states, from −14.3 up.", "By our own fit to the orders' energies, the couplings compete. So a non-collinear order, which this search leaves out, may be lower.", "In its magnetic order, a distortion shifts atoms by up to 0.02 Å, which is averaged out in the structure that is given."]}}